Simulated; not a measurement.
{"formula": "AlTiW2O8", "space_group": "P-1", "property": "Bader charges", "method": {"name": "r²SCAN+U (U = 1.4 eV on Ti and 3 eV on W), with Bader's analysis of the density", "program": "our DFT code", "known_error": "In our tests on over 100 crystals, our DFT code's and VASP's mean charges of an element differed by 0.01 e in the median, and by about 0.3 e at most, in perchlorates, where our DFT code's match a calculation with all the electrons."}, "notes": ["Sites are numbered by element in the order of the structure's list, and are given only where an element's atoms differ by 0.05 e or more.", "A Bader charge is not an oxidation state: in a salt it's usually smaller, and in an alloy it also counts how the atoms share the space.", "Our own script averages the atoms' charges, and gives any maximum of the density on a bond between two like atoms of a non-metal or metalloid to those atoms.", "The values leave out spin–orbit coupling.", "The remaining notes are on the crystal's structure and ground state.", "The gap in r²SCAN+U may be too narrow, but a U on Mo or W can also open a gap in a crystal that is really a metal.", "The magnetic orders were compared without spin–orbit coupling, which is strong on W, and can change which is lowest.", "r²SCAN+U can choose the wrong magnetic order, or give one to a crystal that really has none.", "With a U, an order of the d orbitals can distort a crystal far more than it really does."], "caution": "The crystal's structure or ground state is in some doubt; see the notes after the results.", "structure": {"cell": {"a": 5.014, "b": 5.496, "c": 9.139, "alpha": 89.46, "beta": 89.07, "gamma": 89.05}, "sites": [["Al", "2i", 0.2453, 0.3441, 0.2504], ["Ti", "2i", 0.2491, 0.3521, 0.74], ["W", "2i", 0.2539, 0.8346, 0.001], ["W", "2i", 0.2566, 0.8469, 0.4975], ["O", "2i", 0.0774, 0.6299, 0.6449], ["O", "2i", 0.0858, 0.6076, 0.1357], ["O", "2i", 0.0949, 0.1178, 0.1112], ["O", "2i", 0.0982, 0.1288, 0.6212], ["O", "2i", 0.399, 0.1216, 0.3777], ["O", "2i", 0.4153, 0.6022, 0.3598], ["O", "2i", 0.4176, 0.1331, 0.8838], ["O", "2i", 0.4275, 0.643, 0.8646]], "relaxed_in": "r²SCAN+U (U = 1.4 eV on Ti and 3 eV on W)", "starting_structure": "a calculated one from the Materials Project"}, "values": {"mean_charges_e": {"Al": 2.6, "Ti": 2.38, "W": 2.73, "O": -1.3}, "charges_of_unlike_sites_e": {"W1": 2.9, "W2": 2.55, "O1": -1.36, "O2": -1.32, "O3": -1.34, "O4": -1.22, "O5": -1.37, "O6": -1.33, "O7": -1.23, "O8": -1.28}, "mean_basin_volumes_Å3": {"Al": 3.3, "Ti": 6.9, "W": 10.2, "O": 11.9}}, "ground_state": {"method": "r²SCAN+U", "program": "our DFT code", "energy_above_hull_meV_per_atom": 45, "magnetic_order": "antiferromagnetic"}, "notes_on_the_results": {"notes": ["The remaining notes are on the crystal's structure and ground state.", "The crystal's relaxation began in space group P2/c with 24 atoms in the primitive cell, and didn't keep that symmetry.", "Against the structure on which the magnetic orders were first compared, the lowest one's relaxation strains the crystal by up to 1.1% and shifts atoms by up to 0.10 Å.", "A U works against bonds between atoms of Mo or W, and favours moments in their place. In this crystal, atoms of Mo or W have moments, and their polyhedra share edges or faces. Not all such neighbours really bond. But if these do, their moments, their couplings and the gap may be false, and a form with shorter bonds may be more stable. An oxide may also seem much more stable than it is: of 36 with such moments, the U lowered the energy above the hull in 28, and by over 100 meV per atom in 11."]}, "run_times": {"this_property": ["Our DFT code, r²SCAN+U single point with Bader charges (24 atoms, 150 k-points, spin-polarised): 99 s on 16 vCPUs (AMD EPYC)."]}}